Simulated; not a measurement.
{"formula": "Ni20AlB14", "space_group": "Fm-3m", "property": "surface energy and work function", "of": {"face": "(1 1 1)", "termination": "B, with 3 Ni at 0.32 Å beneath it as cut"}, "method": {"name": "r²SCAN on a slab", "program": "dft", "known_error": "In our r²SCAN tests, work functions were 0.2 eV too low on average and up to 0.7 (37 faces of 16 crystals), and five elements' mean surface energies within 21% of measurement; compounds' are untested."}, "notes": ["The slab has no spin, so any moment that Ni would take up at the face is left out.", "The surface stress is rough: in our test on one face of a metal, it went from 0.8 to 1.9 N/m with the mesh and the thickness.", "The cut breaks 43.3 Ni–Ni (2.48 to 2.62 Å) and 24.8 Ni–B (2.03 to 2.11 Å) bonds per nm², for the two new faces together.", "The slab is bare and stoichiometric. A learned potential (PET-OMat) chose its cut and starting positions, from which r²SCAN relaxed it. A reconstruction may have been missed, and no other thickness was tried."], "values": {"surface_energy_J_per_m2": 2.15, "work_function_eV": 5.21, "tensile_surface_stress_averaged_over_directions_N_per_m": 3.4, "outer_atoms_move_out_from_slab_middle_A": {"B": -0.06}}, "structure": {"cell": {"a": 10.579}, "sites": [["Ni", "32f", 0.3784, 0.3784, 0.3784], ["Ni", "48h", 0, 0.1672, 0.1672], ["Al", "4a", 0, 0, 0], ["B", "24e", 0.2765, 0, 0], ["B", "32f", 0.1895, 0.1895, 0.1895]], "relaxed_in": "r²SCAN", "starting_structure": "a calculated one from the Materials Project", "slab": {"atoms": 70, "thickness_A": 12.2, "surface_cell": {"a": 7.48, "b": 7.48, "gamma": 120.0}}}, "ground_state": {"method": "r²SCAN", "program": "dft", "energy_above_hull_meV_per_atom": 32, "magnetic_order": "none"}, "run_times": {"this_property": ["The learned potential PET-OMat, first guess at the structure, which DFT may not use (35 atoms): 9 s on 4 vCPUs (Intel Xeon).", "The learned potential PET-OMat, screening and relaxations of candidate slabs, 4 runs: from 51 s (at most 112 atoms, 1 face) to 2.4 min (at most 112 atoms, 3 faces) on 16 vCPUs, summing to 6.8 min.", "r²SCAN relaxation in a fixed cell, 5 runs (cell with vacuum): from 35 s (70 atoms, 25 k-points, 6 steps) to 7.6 min (105 atoms, 20 k-points, 12 steps) on 16 vCPUs (AMD EPYC), summing to 11 min.", "r²SCAN single point, 8 runs: from 43 s (70 atoms, 64 k-points, cell with vacuum) to 4.2 min (105 atoms, 48 k-points, cell with vacuum) on 16 vCPUs (AMD EPYC), summing to 13 min.", "Together these used 8.4 vCPU-hours.", "These runs were for 5 cuts of its faces together."]}}